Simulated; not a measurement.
{"formula": "Be3Mn4Ge3O12Se", "space_group": "P-43n", "property": "infrared spectrum", "method": {"name": "r²SCAN+U (U = 1.7 eV on Mn), from the harmonic vibrations at Γ and the Born charges, with those charges from Berry phases, and with the electronic permittivity in HSE06", "program": "dft", "known_error": "In our tests of r²SCAN on 200 measured infrared and Raman lines of 41 crystals, half of the frequencies were within 1.6% and nine in ten within 7%, soft ones worst, but no intensity was compared with a measurement; none of those tests was on a magnet."}, "notes": ["By symmetry, the optical modes are 4A1 + 10E, seen in Raman spectra alone; 18T2, seen in both Raman and infrared spectra; and 6A2 + 17T1, seen in neither.", "Only a few kinds of bond are examined in naming a mode's motion, so it may also stretch others.", "The magnetic order has less symmetry than the atoms, and the modes are averaged over its domains, so any splitting that it causes is left out.", "The lines are at their harmonic, transverse frequencies. Stability away from Γ wasn't calculated. Intensities are areas, averaged over directions and for a mole of the formula as it's written. A relative one has the largest as 100, and is null where symmetry forbids the line. Only the main shares of the kinetic energy are given.", "The remaining notes are on the crystal's structure and ground state.", "In our tests on oxides, the gap in r²SCAN with a U missed measured ones by 0.5 eV on average, and was about as often too wide as too narrow.", "r²SCAN+U can choose the wrong magnetic order, or give one to a crystal that really has none."], "caution": "Some of these results are doubtful; see the notes after them.", "values": {"infrared_active_lines": 18, "strongest_line_cm-1": 766, "its_intensity_km_per_mol": 5931, "total_intensity_km_per_mol": 14481, "highest_polar_longitudinal_frequency_cm-1": 873, "lines": [{"frequency_cm-1": 72, "symmetry": "T1", "relative_intensity": null, "raman_active": false, "kinetic_energy": "Mn 45%, Se 43%"}, {"frequency_cm-1": 97, "symmetry": "T1", "relative_intensity": null, "raman_active": false, "kinetic_energy": "Mn 44%, Ge 30%, O 24%"}, {"frequency_cm-1": 101, "symmetry": "T2", "relative_intensity": 0, "raman_active": true, "kinetic_energy": "Mn 37%, Se 31%, Ge 16%"}, {"frequency_cm-1": 111, "symmetry": "T2", "relative_intensity": 0, "raman_active": true, "kinetic_energy": "Ge 39%, O 29%, Mn 18%"}, {"frequency_cm-1": 125, "symmetry": "T1", "relative_intensity": null, "raman_active": false, "kinetic_energy": "Mn 60%, O 26%"}, {"frequency_cm-1": 130, "symmetry": "E", "relative_intensity": null, "raman_active": true, "kinetic_energy": "Ge 41%, O 31%, Mn 26%"}, {"frequency_cm-1": 144, "symmetry": "T2", "relative_intensity": 1, "raman_active": true, "kinetic_energy": "O 51%, Mn 24%, Ge 21%"}, {"frequency_cm-1": 147, "symmetry": "T2", "relative_intensity": 3, "raman_active": true, "kinetic_energy": "Mn 53%, O 32%"}, {"frequency_cm-1": 159, "symmetry": "A2", "relative_intensity": null, "raman_active": false, "kinetic_energy": "Ge 74%, O 20%"}, {"frequency_cm-1": 178, "symmetry": "T1", "relative_intensity": null, "raman_active": false, "kinetic_energy": "O 54%, Ge 27%"}, {"frequency_cm-1": 179, "symmetry": "E", "relative_intensity": null, "raman_active": true, "kinetic_energy": "Mn 92%"}, {"frequency_cm-1": 189, "symmetry": "A1", "relative_intensity": null, "raman_active": true, "kinetic_energy": "Mn 84%, O 16%"}, {"frequency_cm-1": 199, "symmetry": "T2", "relative_intensity": 1, "raman_active": true, "kinetic_energy": "Mn 42%, Se 28%, Ge 18%"}, {"frequency_cm-1": 199, "symmetry": "T1", "relative_intensity": null, "raman_active": false, "kinetic_energy": "O 69%, Mn 28%"}, {"frequency_cm-1": 205, "symmetry": "T1", "relative_intensity": null, "raman_active": false, "kinetic_energy": "Mn 41%, Se 40%, O 16%"}, {"frequency_cm-1": 211, "symmetry": "A2", "relative_intensity": null, "raman_active": false, "kinetic_energy": "Mn 88%"}, {"frequency_cm-1": 216, "symmetry": "E", "relative_intensity": null, "raman_active": true, "kinetic_energy": "Mn 65%, O 19%, Ge 16%"}, {"frequency_cm-1": 225, "symmetry": "T2", "relative_intensity": 9, "raman_active": true, "kinetic_energy": "O 41%, Mn 36%"}, {"frequency_cm-1": 234, "symmetry": "T1", "relative_intensity": null, "raman_active": false, "kinetic_energy": "O 91%"}, {"frequency_cm-1": 246, "symmetry": "T2", "relative_intensity": 1, "raman_active": true, "kinetic_energy": "O 40%, Ge 31%, Mn 23%"}, {"frequency_cm-1": 267, "symmetry": "T1", "relative_intensity": null, "raman_active": false, "kinetic_energy": "Ge 41%, O 33%, Mn 23%"}, {"frequency_cm-1": 272, "symmetry": "E", "relative_intensity": null, "raman_active": true, "kinetic_energy": "O 87%"}, {"frequency_cm-1": 280, "symmetry": "A1", "relative_intensity": null, "raman_active": true, "kinetic_energy": "O 88%"}, {"frequency_cm-1": 286, "symmetry": "T1", "relative_intensity": null, "raman_active": false, "kinetic_energy": "O 39%, Ge 33%, Mn 25%"}, {"frequency_cm-1": 296, "symmetry": "T2", "relative_intensity": 7, "raman_active": true, "kinetic_energy": "O 63%, Ge 28%"}, {"frequency_cm-1": 302, "symmetry": "T2", "relative_intensity": 0, "raman_active": true, "kinetic_energy": "O 56%, Ge 29%"}, {"frequency_cm-1": 337, "symmetry": "A2", "relative_intensity": null, "raman_active": false, "kinetic_energy": "O 85%"}, {"frequency_cm-1": 337, "symmetry": "E", "relative_intensity": null, "raman_active": true, "kinetic_energy": "O 75%, Ge 21%"}, {"frequency_cm-1": 430, "symmetry": "T1", "relative_intensity": null, "raman_active": false, "kinetic_energy": "O 70%"}, {"frequency_cm-1": 446, "symmetry": "T2", "relative_intensity": 43, "raman_active": true, "kinetic_energy": "O 69%, Be 16%"}, {"frequency_cm-1": 457, "symmetry": "T1", "relative_intensity": null, "raman_active": false, "kinetic_energy": "O 70%, Be 16%"}, {"frequency_cm-1": 474, "symmetry": "T2", "relative_intensity": 2, "raman_active": true, "kinetic_energy": "O 71%, Be 16%"}, {"frequency_cm-1": 519, "symmetry": "E", "relative_intensity": null, "raman_active": true, "kinetic_energy": "O 91%"}, {"frequency_cm-1": 519, "symmetry": "T2", "relative_intensity": 0, "raman_active": true, "kinetic_energy": "O 77%, Be 16%"}, {"frequency_cm-1": 552, "symmetry": "T1", "relative_intensity": null, "raman_active": false, "kinetic_energy": "O 88%"}, {"frequency_cm-1": 563, "symmetry": "A2", "relative_intensity": null, "raman_active": false, "kinetic_energy": "O 81%"}, {"frequency_cm-1": 578, "symmetry": "A1", "relative_intensity": null, "raman_active": true, "kinetic_energy": "O 97%"}, {"frequency_cm-1": 581, "symmetry": "E", "relative_intensity": null, "raman_active": true, "kinetic_energy": "O 90%"}, {"frequency_cm-1": 633, "symmetry": "E", "relative_intensity": null, "raman_active": true, "kinetic_energy": "Be 54%, O 42%"}, {"frequency_cm-1": 656, "symmetry": "T2", "relative_intensity": 4, "raman_active": true, "kinetic_energy": "Be 62%, O 26%", "motion": "stretches Be–O"}, {"frequency_cm-1": 691, "symmetry": "T1", "relative_intensity": null, "raman_active": false, "kinetic_energy": "O 49%, Be 48%"}, {"frequency_cm-1": 708, "symmetry": "A2", "relative_intensity": null, "raman_active": false, "kinetic_energy": "Be 70%, O 23%", "motion": "stretches Be–O"}, {"frequency_cm-1": 714, "symmetry": "T2", "relative_intensity": 68, "raman_active": true, "kinetic_energy": "Be 64%, O 28%", "motion": "stretches Be–O"}, {"frequency_cm-1": 730, "symmetry": "T1", "relative_intensity": null, "raman_active": false, "kinetic_energy": "Be 54%, O 41%", "motion": "stretches Be–O"}, {"frequency_cm-1": 733, "symmetry": "T2", "relative_intensity": 0, "raman_active": true, "kinetic_energy": "Be 56%, O 39%", "motion": "stretches Be–O"}, {"frequency_cm-1": 750, "symmetry": "A2", "relative_intensity": null, "raman_active": false, "kinetic_energy": "O 81%", "motion": "stretches Ge–O"}, {"frequency_cm-1": 766, "symmetry": "T2", "relative_intensity": 100, "raman_active": true, "kinetic_energy": "O 78%", "motion": "stretches Ge–O"}, {"frequency_cm-1": 770, "symmetry": "T2", "relative_intensity": 1, "raman_active": true, "kinetic_energy": "O 77%", "motion": "stretches Ge–O"}, {"frequency_cm-1": 776, "symmetry": "T1", "relative_intensity": null, "raman_active": false, "kinetic_energy": "O 77%", "motion": "stretches Ge–O and Be–O"}, {"frequency_cm-1": 778, "symmetry": "T2", "relative_intensity": 1, "raman_active": true, "kinetic_energy": "O 68%, Be 27%", "motion": "stretches Be–O and Ge–O"}, {"frequency_cm-1": 810, "symmetry": "A1", "relative_intensity": null, "raman_active": true, "kinetic_energy": "O 100%", "motion": "stretches Ge–O"}, {"frequency_cm-1": 816, "symmetry": "E", "relative_intensity": null, "raman_active": true, "kinetic_energy": "O 88%", "motion": "stretches Ge–O"}, {"frequency_cm-1": 830, "symmetry": "T1", "relative_intensity": null, "raman_active": false, "kinetic_energy": "O 86%", "motion": "stretches Ge–O"}, {"frequency_cm-1": 862, "symmetry": "E", "relative_intensity": null, "raman_active": true, "kinetic_energy": "O 69%, Be 30%", "motion": "stretches Be–O and Ge–O"}, {"frequency_cm-1": 879, "symmetry": "T1", "relative_intensity": null, "raman_active": false, "kinetic_energy": "O 61%, Be 37%", "motion": "stretches Be–O"}]}, "structure": {"cell": {"a": 8.516}, "sites": [["Be", "6c", 0.25, 0.5, 0], ["Mn", "8e", 0.1738, 0.1738, 0.1738], ["Ge", "6d", 0.25, 0, 0.5], ["O", "24i", 0.0882, 0.3533, 0.6361], ["Se", "2a", 0, 0, 0]], "relaxed_in": "r²SCAN+U (U = 1.7 eV on Mn)", "starting_structure": "a calculated one from the Materials Project"}, "ground_state": {"method": "r²SCAN+U", "program": "dft", "energy_above_hull_meV_per_atom": 0, "magnetic_order": "antiferromagnetic"}, "notes_on_the_results": {"notes": ["Those differ slightly, which adds to the error of any difference between the runs, and can by itself fail a check.", "The field's k-mesh was a little too coarse. So HSE06's response is corrected by half of the change that PBEsol+U shows from that mesh to a converged one, since HSE06's electronic permittivity changed by about that share in our tests. Uncorrected, the mean electronic permittivity is 3.15. In our tests HSE06's electronic permittivity was 5% below the measured one in MnO, and 7 to 25% below PBEsol+U's in four oxides.", "The Born charges, as means over directions and each element's atoms, are 1.97 for Be, 2.14 for Mn, 3.21 for Ge, −1.89 for O and −1.43 for Se. A line's dipole needn't follow from the mean Born charges, since their principal values run from −2.35 to −1.21 for O. A flat surface's strongest phonon polariton, at which the permittivity is −1, lies at 844 cm⁻¹."]}, "run_times": {"this_property": ["r²SCAN+U finite-difference Γ-point phonons with their ground state (46 atoms, 3×3×3 k-mesh, spin-polarised): 64 min on 16 vCPUs (Intel Xeon).", "r²SCAN+U single point with Berry-phase polarisation, 37 runs (46 atoms, 3×3×3 k-mesh, spin-polarised): 25 s to 1.8 min each on 16 vCPUs, summing to 34 min.", "HSE06 single point (46 atoms, 4 k-points, spin-polarised): 50 s on 16 vCPUs (Intel Xeon).", "HSE06 DFPT permittivity and Born charges with their ground state (46 atoms, 4 k-points, spin-polarised): 27 min on 32 vCPUs (Intel Xeon).", "PBEsol+U single point, 2 runs (46 atoms, spin-polarised): 21 s (3×3×3 k-mesh) and 36 s (54 k-points) on 16 vCPUs (Intel Xeon).", "PBEsol+U single point with band energies, 2 runs (46 atoms, 54 k-points, spin-polarised): 52 s (bands at 37 k-points) and 65 s (bands at 59 k-points) on 16 vCPUs.", "PBEsol+U DFPT permittivity and Born charges with their ground state (46 atoms, 4 k-points, spin-polarised): 2.4 min on 16 vCPUs (Intel Xeon).", "PBEsol+U DFPT permittivity and Born charges with their ground state (46 atoms, 32 k-points, further k-points of its own for the field's response, spin-polarised): 1.7 min on 16 vCPUs (AMD EPYC).", "Together these used 43 vCPU-hours."]}}